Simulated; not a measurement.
{"formula": "Ca2Cu3Al9", "space_group": "C2/c", "property": "plasma frequency and Fermi velocity", "method": {"name": "r²SCAN", "program": "The DFT code and BoltzTraP2 26.3.1", "known_error": "In our tests on 28 metals, its plasma frequencies missed the measured ones by 13% in the median and were mostly too high, most of all in the magnets Fe and FeSn, at 1.7 and 2.6 times the measured."}, "notes": ["BoltzTraP2 interpolated the bands from 15620 irreducible k-points. The sums over the Fermi surface are at 300 K, without spin–orbit coupling. The plasma frequency is Drude's, unscreened. All electrons are taken to have one mean free path λ, which isn't calculated. Correlations that make electrons heavier are left out."], "values": {"plasma_frequency_eV": 3.09, "rms_fermi_velocity_1e5_m_per_s": 3.99, "resistivity_times_mean_free_path_1e-16_ohm_m2": 22.2, "lowest_plasma_frequency_eV": 2.93, "highest_plasma_frequency_eV": 3.38, "resistivity_times_mean_free_path_along_best_axis_1e-16_ohm_m2": 19.1, "resistivity_times_mean_free_path_along_worst_axis_1e-16_ohm_m2": 24.4}, "structure": {"cell": {"a": 13.197, "b": 7.523, "c": 10.507, "beta": 115.28}, "sites": [["Ca", "8f", 0.1702, 0.0825, 0.2495], ["Cu", "4c", 0.25, 0.25, 0], ["Cu", "8f", 0.0868, 0.2408, 0.502], ["Al", "4e", 0, 0.3703, 0.25], ["Al", "8f", 0.0591, 0.084, 0.9262], ["Al", "8f", 0.0978, 0.4146, 0.0448], ["Al", "8f", 0.1012, 0.3192, 0.7464], ["Al", "8f", 0.2242, 0.4173, 0.4298]], "relaxed_in": "r²SCAN", "starting_structure": "a calculated one from the Alexandria database"}, "ground_state": {"method": "r²SCAN", "program": "dft", "energy_above_hull_meV_per_atom": 90, "magnetic_order": "none"}, "notes_on_the_results": {"notes": ["The plasma frequency is 3.38 eV at 12° from c and 2.93 across that direction, with a root mean square of 3.09. On their own k-mesh, these sums have 0.39 states per eV and atom at the Fermi level.", "The resistivity times λ is 19.1 × 10⁻¹⁶ Ω m² at 10° from the normal to the ab plane, 24.0 along b and 24.4 at 10° from a, with a harmonic mean of 22.2."]}, "run_times": {"this_property": ["r²SCAN single point with band energies, 46 runs (28 atoms, 108 k-points): from 39 s (bands at 55 k-points) to 2.6 min (bands at 744 k-points) on 16 vCPUs (Intel Xeon), summing to 75 min.", "BoltzTraP2, band interpolation and Boltzmann transport, 5 runs (28 atoms, 10 bands): from 2 s (55 irreducible k-points) to 22 s (2,557 irreducible k-points) on 4 vCPUs (AMD EPYC), summing to 32 s.", "BoltzTraP2, band interpolation and Boltzmann transport, 2 runs (28 atoms, 10 bands): 2.1 min (7,246 irreducible k-points) and 13 min (15,620 irreducible k-points) on 32 vCPUs.", "Together these used 28 vCPU-hours."]}}